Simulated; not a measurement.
{"formula": "AgIn2AsS2", "space_group": "I-4m2", "property": "point defect", "of": {"defect": "Mg on In's site"}, "method": {"name": "r²SCAN+rVV10 supercell at one k-point, searched from several starting structures in PBEsol, corrected for its size, and set against HSE06's band edges", "program": "VASP 6.6.1, with our DFT code for the band edges and the permittivity, and pydefect 0.10.1 for the correction", "known_error": "Twenty-four acceptors' levels were 0.26 eV from measured ones on average, and mostly too deep; formation energies were 0.5 eV off for Schottky and Frenkel pairs, nearly all in halides, and a like calculation of neutral oxygen vacancies was 0.8 eV off."}, "notes": ["Charges from +1 to −1 were calculated, in a supercell of 54 atoms whose images lie 12.5 Å apart. There, at one mean-value k-point, away from Γ, VASP relaxed eleven defect structures with PBEsol, and then, with r²SCAN+rVV10, the best at each charge that the defect held. A relaxation stops, often at its first step in the second functional, once it is predicted to gain under 4 meV more in the first or 8 meV in the second, and that gain is counted. One that runs out of steps may have up to 50 meV left. The size correction (after Kumagai and Oba) uses a static permittivity of 9.9 to 12.2 by axis, from our DFT code's perturbation theory with r²SCAN. That functional gives this crystal a direct gap of only 0.28 eV, so the permittivity is a rough one, from a coarse k-mesh that avoids the points of high symmetry.", "Only the nearest neighbours are listed, so longer bonds may be left out.", "The remaining notes are on the crystal's structure and ground state.", "r²SCAN+rVV10 puts Cu's and Ag's filled d levels too high, so such a compound's gap is typically 0.6 to 1.1 eV too narrow, and can close."], "caution": "Some of these results are doubtful; see the notes after them.", "structure": {"cell": {"a": 4.153, "c": 17.762}, "sites": [["Ag", "2a", 0, 0, 0], ["In", "4e", 0, 0, 0.3378], ["As", "2c", 0, 0.5, 0.25], ["S", "4f", 0, 0.5, 0.5826]], "relaxed_in": "r²SCAN+rVV10", "starting_structure": "a calculated one, made by putting other elements into a structure from the Materials Project or the Crystallography Open Database and relaxing it with the learned potential PET-OMat"}, "values": {"host_band_gap_eV": 0.8, "stable_charges": [0, -1], "transition_levels": [{"charges": "0/-1", "above_valence_band_eV": 0.06, "below_conduction_band_eV": 0.74, "kind": "shallow acceptor"}], "formation_energy_with_fermi_level_at_valence_band_top_eV": {"0": 1.69, "-1": 1.75}, "formation_energy_with_fermi_level_in_mid_gap_eV": 1.35, "growth_for_these_energies": {"favours_the_defect": "most", "chemical_potentials_from_elements_at_0_K_eV": {"Mg": -2.63, "In": -0.72}, "in_equilibrium_with": ["the phases into which the crystal would decompose, in its place", "elemental Ag", "elemental As", "solid InAs from the Materials Project", "solid AgIn₅S₈ from the Materials Project", "solid MgIn₂S₄ from the Materials Project"]}}, "ground_state": {"method": "r²SCAN+rVV10", "program": "our DFT code", "energy_above_hull_meV_per_atom": 54, "magnetic_order": "none"}, "notes_on_the_results": {"notes": ["Aligned by the mean electrostatic potential, HSE06's valence-band top lies 0.35 eV below r²SCAN+rVV10's, and its conduction-band bottom 0.22 eV above r²SCAN+rVV10's, whose gap is 0.23 eV with the supercell's settings. Unless it is said below, a deep level stays put while those edges move, so its depth changes by that edge's shift.", "The level (0/−1) is shallow: no deeper state of its hole was found by a search that began in PBEsol, and a hydrogen-like model with a calculated band mass of 0.53 free-electron masses binds it by roughly 0.056 eV.", "At a charge of −1, it has 2 S at 2.43 Å and 2 As at 2.60 Å, where In had 2 S at 2.51 Å and 2 As at 2.60 Å, and lies 0.3 Å off the site.", "These energies put the crystal 54 meV per atom above its competing phases of other formulas, so it is taken as level with them, which narrows the chemical potentials' range or fixes them.", "With the Fermi level at the valence-band top, the formation energy is 3.78 eV at a charge of +1. By these runs that charge is never stable, and in a larger cell the defect may not keep it.", "No growth is in equilibrium with so unstable a crystal. Its own atoms' chemical potentials are on average 0.05 eV higher than those that are used, and one element's may be many times that, which would shift the formation energies, but not the levels."]}, "run_times": {"this_property": ["Our DFT code, r²SCAN single point, 2 runs (6 atoms): 6 s (64 k-points) and 10 s (243 k-points) on 4 vCPUs (Intel Xeon).", "Our DFT code, r²SCAN single point with band energies, 3 runs (6 atoms, 144 k-points): from 9 s (bands at 3 k-points) to 32 s (bands at 87 k-points) on 4 vCPUs, summing to 57 s.", "Our DFT code, HSE06 single point, 2 runs (6 atoms, 147 k-points): 35 to 60 s each on 16 vCPUs (AMD EPYC).", "Our DFT code, HSE06 single point with band energies (6 atoms, 147 k-points, bands at 3 k-points): 84 s on 16 vCPUs (AMD EPYC).", "Our DFT code, r²SCAN single point with band energies (6 atoms, 147 k-points, bands at 4 k-points): 7 s on 4 vCPUs (AMD EPYC).", "Our DFT code, r²SCAN DFPT permittivity and Born charges with their ground state (6 atoms, 64 k-points): 3.4 min on 4 vCPUs (AMD EPYC).", "Our DFT code, r²SCAN DFPT Γ-point phonons with their ground state (6 atoms, 64 k-points): 12 min on 4 vCPUs (AMD EPYC).", "pydefect, finite-size charge corrections, 10 runs: 2 to 3 s each on 4 vCPUs (AMD EPYC), summing to 21 s.", "Its runs, timed or not, include those on the perfect crystal, and any on an element, but not those behind its hull of competing phases."]}}